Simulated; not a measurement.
{"material": "amorphous SiO₂/largely crystalline HfO₂ with an oxide layer of Hg", "family": "dipole layers between amorphous silica and largely crystalline hafnia", "design": {"dopant": "Hg", "codopant": null, "share": 50}, "added_cations_1e14_per_cm2": {"Hg": 7.26}, "method": "Learned potentials made this structure. NEP89 quenched the two films, and PET-MAD relaxed them, and then, with every mass set to 25 u, melted the middle of the stack at 5000 K, held it at 3200 K for 4.5 ps, cooled it to 1400 K in 9 ps and then to 100 K, and relaxed it. r²SCAN at 500 eV (PAW, Γ point, dipole correction) then relaxed it for up to 12 steps, towards 0.12 eV/Å. Atoms tagged 0 stayed where the potentials put them, and those tagged 2 moved as one body. The undoped stacks' and crystalline oxides' values were calculated beforehand in the DFT code, with the same PAW files. A threshold shift is the vacuum step of a blank, which is the same stack with a layer of HfO₂, less this stack's.", "check_against_measurements": "This method missed its check: for six elements, differences between mean shifts were 0.32 V off, where 0.25 was allowed and predicting no change gives 0.44. That supports a large change's direction, and not its size. The other quantities are unchecked. No measured shift was compared for Hg.", "limits": "There is no silicon channel, gate metal or fixed charge, and the layer was put at the interface by hand. The potentials have no explicit long-range electrostatics. PET-MAD's energies favour large dipoles more than r²SCAN's do, so it probably exaggerates differences between layers. The slab's free faces can set its gap. The melt's height is fixed by an assumed volume for each oxide, which the added thickness mostly repeats.", "note": "This is one small glass. Its step scatters from glass to glass by 0.6 to 1.2 V, depending on the layer, so only the mean of many is a prediction. A state's shares are as the DFT code divides it among the atoms, and another division would give other shares.", "zero_of_the_shifts": "The blank only adds HfO₂ to HfO₂, which should shift nothing, yet its vacuum step lies 0.26 ± 0.05 V from that of the stack with no layer, for an unknown cause. So the zero of these shifts is unsure by about that much, and those from the blank were mostly more negative than the measured ones.", "r2SCAN": {"vacuum_step_hafnia_less_silica_eV": -0.509, "slab_gap_eV": 2.238, "highest_filled_state_shares": {"O": 0.95, "Si": 0.0, "Hf": 0.05, "Hg": 0.0}, "lowest_empty_state_shares": {"O": 0.52, "Si": 0.03, "Hf": 0.02, "Hg": 0.43}, "threshold_shift_V": -1.168, "largest_force_left_eV_per_angstrom": 0.089, "dopants": {"Hg": {"effective_coordination_number": 2.43, "oxygen_bond_angstrom": 2.066, "share_of_its_oxygens_on_Si": 0.5, "share_of_its_oxygens_on_Hf": 0.43}}, "Si_O_Si_bridges": 43, "oxygens_on_one_Si": 10, "O_O_bonds": 0}, "structure_from_the_learned_potentials": {"cell_angstrom": [10.5, 10.5, 29.0], "elements": "O O O O Si O O Si Si Si O O Si O O O O Si Si O O O O O Si Si O Si O O O O O Si Si Si O Si Si Si Si O O O O O O Si O O O O O O O O O O Si Si Si O O Si O O Si O O O Si O O O Hf O O Hf O O O Hf O O Hf O Hf Hf O O O O Hf Hf Hf O O O Hf Hf O O O O O O O Hf Hf Hf Hf O O Hf Hf O O O O Hf O O Hf Hf O Hf O Hf O O O Hf O O O O O O Hf O O O O O O Hg Hg O Hg O Hg Hg Hg O O Hg O O O Hg", "tags": "0100101111100111011011101001101010000000011100100110101000010000011011102121121212222122211211122112222222111111122211111211211212121212222212111111111111111111", "positions_angstrom": [[6.782, 2.084, 7.417], [9.139, 8.481, 10.486], [2.41, 1.189, 8.214], [6.141, 0.869, 5.177], [3.853, 6.402, 16.845], [6.708, 7.78, 6.445], [5.43, 7.399, 12.248], [0.1, 2.071, 10.814], [10.458, 5.077, 9.711], [6.307, 8.658, 12.915], [7.938, 4.075, 17.222], [4.824, 8.987, 5.298], [7.979, 6.825, 6.864], [2.549, 7.373, 12.321], [4.579, 6.19, 9.834], [1.082, 5.93, 10.557], [10.348, 5.186, 8.099], [2.491, 0.428, 9.652], [8.447, 7.215, 9.753], [9.706, 1.882, 7.819], [1.515, 1.281, 10.609], [1.089, 5.315, 13.146], [9.069, 5.783, 10.195], [5.014, 4.557, 7.614], [5.296, 0.713, 11.11], [10.426, 5.354, 6.483], [1.465, 5.712, 6.032], [1.17, 6.541, 12.075], [2.092, 9.396, 9.286], [2.702, 5.34, 8.309], [0.107, 3.514, 10.064], [10.083, 3.88, 5.927], [10.426, 2.332, 12.387], [9.359, 0.531, 8.654], [7.016, 2.098, 5.804], [4.957, 0.007, 5.905], [5.346, 5.989, 5.355], [6.513, 0.741, 8.274], [1.21, 9.049, 7.937], [5.143, 7.518, 5.965], [9.977, 2.309, 6.273], [6.907, 7.097, 10.187], [9.806, 10.046, 12.647], [1.674, 3.439, 15.358], [9.336, 6.486, 5.988], [7.905, 10.429, 8.292], [3.846, 0.3, 10.534], [2.366, 6.455, 7.182], [0.948, 1.643, 5.938], [5.888, 10.043, 12.083], [6.194, 1.018, 9.814], [7.331, 5.355, 7.053], [10.419, 7.511, 12.489], [8.602, 1.874, 5.464], [4.152, 3.646, 9.98], [1.222, 7.476, 7.728], [6.362, 3.542, 5.404], [3.753, 7.246, 6.828], [2.174, 0.802, 6.618], [5.714, 6.395, 10.976], [5.979, 4.816, 6.334], [10.334, 9.829, 8.213], [5.356, 10.391, 7.503], [4.13, 4.898, 8.93], [1.809, 9.721, 6.59], [3.686, 4.094, 12.605], [4.801, 3.66, 11.49], [3.577, 0.885, 5.798], [9.464, 1.077, 10.18], [5.928, 4.86, 11.557], [9.317, 8.633, 12.103], [8.545, 7.534, 8.183], [7.563, 5.612, 21.996], [7.534, 7.016, 17.965], [2.311, 6.731, 22.293], [3.94, 7.687, 17.776], [4.883, 6.531, 15.577], [9.313, 1.48, 22.294], [9.352, 1.671, 20.195], [7.56, 8.139, 21.804], [9.409, 9.431, 19.969], [4.061, 4.148, 23.393], [4.053, 2.891, 21.81], [5.811, 8.104, 23.756], [2.31, 1.483, 22.294], [9.681, 6.529, 16.432], [5.813, 6.73, 22.288], [4.06, 9.397, 23.391], [2.314, 5.297, 23.823], [9.49, 6.912, 19.788], [5.926, 4.12, 19.695], [0.558, 8.138, 21.807], [6.005, 0.365, 18.6], [2.315, 4.032, 17.298], [0.714, 8.343, 19.735], [5.814, 5.296, 23.817], [0.559, 2.889, 21.812], [2.057, 1.678, 20.225], [4.24, 4.987, 19.852], [5.812, 1.48, 22.293], [9.312, 2.853, 23.765], [2.309, 8.105, 23.762], [5.811, 0.044, 23.82], [2.312, 0.046, 23.821], [4.061, 0.366, 22.001], [7.561, 2.888, 21.809], [4.108, 10.266, 18.384], [7.759, 8.271, 19.566], [7.567, 2.344, 16.288], [0.524, 3.191, 19.709], [2.258, 0.635, 18.604], [0.668, 9.733, 18.156], [6.016, 1.519, 20.182], [0.561, 9.393, 23.392], [7.562, 9.393, 23.39], [9.312, 0.043, 23.821], [9.186, 4.227, 19.761], [0.451, 1.807, 18.235], [6.052, 8.885, 14.489], [7.542, 3.053, 19.761], [2.863, 0.5, 13.986], [7.562, 0.363, 22.003], [9.114, 5.526, 18.028], [4.042, 8.418, 19.656], [9.31, 8.102, 23.759], [9.43, 0.413, 18.521], [5.947, 9.212, 19.839], [7.563, 4.146, 23.389], [2.973, 2.137, 17.419], [9.31, 5.296, 23.819], [5.33, 6.715, 20.148], [0.562, 4.145, 23.396], [2.363, 6.951, 20.121], [5.81, 2.856, 23.761], [7.708, 9.717, 18.098], [0.562, 0.362, 22.002], [0.563, 5.61, 22.003], [2.31, 2.855, 23.766], [9.313, 6.729, 22.29], [4.053, 8.14, 21.807], [0.419, 4.449, 17.905], [4.06, 5.614, 22.002], [2.396, 4.135, 19.454], [7.683, 1.692, 18.291], [5.267, 2.155, 11.879], [2.677, 9.193, 13.152], [0.229, 2.118, 15.738], [5.854, 1.269, 16.608], [4.355, 0.812, 15.312], [7.861, 8.252, 12.728], [4.148, 5.531, 13.992], [1.826, 2.954, 13.114], [8.602, 0.994, 13.395], [4.172, 5.061, 17.781], [9.146, 1.013, 16.342], [6.903, 7.859, 16.136], [7.57, 2.433, 14.334], [2.339, 9.5, 20.036], [2.439, 5.888, 16.259], [0.19, 5.873, 14.881]]}, "structure_after_r2SCAN": {"cell_angstrom": [10.5, 10.5, 29.0], "elements": "O O O O Si O O Si Si Si O O Si O O O O Si Si O O O O O Si Si O Si O O O O O Si Si Si O Si Si Si Si O O O O O O Si O O O O O O O O O O Si Si Si O O Si O O Si O O O Si O O O Hf O O Hf O O O Hf O O Hf O Hf Hf O O O O Hf Hf Hf O O O Hf Hf O O O O O O O Hf Hf Hf Hf O O Hf Hf O O O O Hf O O Hf Hf O Hf O Hf O O O Hf O O O O O O Hf O O O O O O Hg Hg O Hg O Hg Hg Hg O O Hg O O O Hg", "tags": "0100101111100111011011101001101010000000011100100110101000010000011011102121121212222122211211122112222222111111122211111211211212121212222212111111111111111111", "positions_angstrom": [[6.782, 2.084, 7.417], [9.04, 8.464, 10.505], [2.41, 1.189, 8.214], [6.141, 0.869, 5.177], [3.354, 6.221, 16.822], [6.708, 7.78, 6.445], [5.287, 7.395, 12.207], [0.013, 2.068, 10.823], [10.391, 5.064, 9.714], [6.116, 8.652, 12.904], [7.394, 3.911, 17.052], [4.824, 8.987, 5.298], [7.979, 6.825, 6.864], [2.291, 7.585, 12.217], [4.532, 6.194, 9.822], [0.975, 5.921, 10.597], [10.348, 5.186, 8.099], [2.437, 0.442, 9.658], [8.381, 7.198, 9.749], [9.706, 1.882, 7.819], [1.432, 1.282, 10.596], [1.094, 5.409, 13.233], [8.98, 5.747, 10.154], [5.014, 4.557, 7.614], [5.237, 0.729, 11.099], [10.426, 5.354, 6.483], [1.465, 5.712, 6.032], [1.02, 6.581, 12.1], [2.079, 9.4, 9.285], [2.702, 5.34, 8.309], [0.043, 3.504, 10.063], [10.083, 3.88, 5.927], [10.261, 2.315, 12.378], [9.359, 0.531, 8.654], [7.016, 2.098, 5.804], [4.957, 0.007, 5.905], [5.346, 5.989, 5.355], [6.513, 0.741, 8.274], [1.21, 9.049, 7.937], [5.143, 7.518, 5.965], [9.977, 2.309, 6.273], [6.844, 7.071, 10.181], [9.703, 9.997, 12.655], [1.056, 3.327, 15.316], [9.336, 6.486, 5.988], [7.905, 10.429, 8.292], [3.782, 0.348, 10.536], [2.366, 6.455, 7.182], [0.948, 1.643, 5.938], [5.766, 10.046, 12.075], [6.159, 1.008, 9.811], [7.331, 5.355, 7.053], [10.164, 7.398, 12.527], [8.602, 1.874, 5.464], [4.132, 3.629, 9.948], [1.222, 7.476, 7.728], [6.362, 3.542, 5.404], [3.753, 7.246, 6.828], [2.174, 0.802, 6.618], [5.644, 6.389, 10.98], [5.979, 4.816, 6.334], [10.334, 9.829, 8.213], [5.356, 10.391, 7.503], [4.13, 4.898, 8.93], [1.809, 9.721, 6.59], [3.527, 4.071, 12.515], [4.72, 3.655, 11.48], [3.577, 0.885, 5.798], [9.398, 1.065, 10.176], [5.837, 4.858, 11.578], [9.152, 8.596, 12.129], [8.545, 7.534, 8.183], [6.933, 5.422, 21.924], [6.99, 6.822, 17.881], [1.681, 6.541, 22.22], [3.325, 7.514, 17.734], [4.447, 6.417, 15.616], [8.683, 1.289, 22.222], [8.73, 1.481, 20.119], [6.931, 7.948, 21.732], [8.781, 9.25, 19.891], [3.431, 3.957, 23.32], [3.423, 2.7, 21.737], [5.181, 7.913, 23.683], [1.681, 1.292, 22.222], [9.122, 6.332, 16.31], [5.183, 6.539, 22.215], [3.43, 9.206, 23.318], [1.684, 5.107, 23.75], [8.88, 6.722, 19.726], [5.345, 3.936, 19.67], [-0.072, 7.947, 21.734], [5.397, 0.183, 18.508], [1.752, 3.873, 17.249], [0.097, 8.148, 19.672], [5.184, 5.105, 23.744], [-0.071, 2.698, 21.739], [1.427, 1.486, 20.144], [3.647, 4.769, 19.829], [5.182, 1.29, 22.22], [8.682, 2.662, 23.692], [1.679, 7.914, 23.69], [5.181, -0.146, 23.747], [1.682, -0.144, 23.748], [3.431, 0.175, 21.928], [6.931, 2.697, 21.736], [3.494, 10.1, 18.302], [7.156, 8.08, 19.494], [7.021, 2.165, 16.19], [-0.081, 3.004, 19.638], [1.63, 0.436, 18.532], [0.049, 9.543, 18.079], [5.41, 1.317, 20.092], [-0.069, 9.203, 23.319], [6.932, 9.202, 23.317], [8.682, -0.148, 23.749], [8.569, 4.032, 19.636], [-0.157, 1.635, 18.154], [5.777, 8.823, 14.458], [6.941, 2.841, 19.703], [2.185, 0.656, 14.004], [6.932, 0.173, 21.93], [8.54, 5.33, 17.922], [3.432, 8.25, 19.602], [8.681, 7.911, 23.686], [8.819, 0.226, 18.438], [5.341, 9.027, 19.742], [6.933, 3.956, 23.317], [2.364, 1.957, 17.322], [8.68, 5.105, 23.746], [4.702, 6.527, 20.078], [-0.068, 3.954, 23.323], [1.724, 6.772, 20.051], [5.18, 2.665, 23.688], [7.098, 9.528, 18.005], [-0.068, 0.171, 21.929], [-0.066, 5.42, 21.93], [1.68, 2.664, 23.694], [8.684, 6.539, 22.217], [3.423, 7.95, 21.734], [-0.142, 4.294, 17.836], [3.431, 5.424, 21.929], [1.802, 3.933, 19.388], [7.09, 1.52, 18.186], [5.204, 2.164, 11.873], [2.199, 9.381, 13.088], [-0.331, 1.942, 15.68], [5.262, 1.172, 16.535], [3.682, 0.88, 15.33], [7.683, 8.281, 12.74], [3.881, 5.42, 13.994], [1.629, 3.013, 13.162], [8.402, 0.91, 13.328], [3.624, 4.877, 17.757], [8.589, 0.811, 16.275], [6.532, 7.75, 16.069], [7.238, 2.243, 14.244], [1.714, 9.323, 19.955], [1.978, 5.687, 16.166], [-0.14, 5.817, 14.855]]}, "run_times": ["melt and quench of 2 cells with the learned potential PET-MAD, 64 runs (160 atoms): 2,447 to 7,797 s each on 4 vCPUs (AMD EPYC, Intel Xeon).", "r²SCAN relaxation, 121 runs (160 atoms): 114 to 1,939 s each on 16 vCPUs (AMD EPYC, Intel Xeon).", "HSE06 single point, 3 runs (160 atoms): 553 to 1,151 s each on 16 vCPUs (AMD EPYC, Intel Xeon)."]}